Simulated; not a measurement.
{"series": "Ions by the loss of NMe3 from BMeₙ(NMe3), in the gas", "what_changes": "the number of Me ligands, n", "about": "These values are gathered from the members' own records, and the series may have further members that aren't given here. A pair of members is compared in the methods that have both. The methods disagree on it if two put it in opposite orders, each by more than any stated margin, and it's otherwise too close to tell if one is within that margin. Signs are counted likewise. A percentage is null where the mean size is within the margin. Agreement between methods doesn't show that they're right.", "quantities": [{"quantity": "the threshold at 0 K of dissociative ionisation, in eV", "methods_and_checks": ["A threshold is the least energy that an electron has to bring for the parts at rest, with no barrier or resonance calculated, and a negative one means that the step gives out energy. Single points in PySCF, in a triple-zeta basis with diffuse functions (quadruple zeta for CCSD(T)), on ωB97X-D3(BJ) structures, with a shared spin–orbit shift and, unless the value is vertical, zero-point energy. A member may never have been made. Each ion has the lowest form that any start reached. Other isomers weren't searched for, and may lie lower. The check that follows covers only the members that are marked as within it. On 16 measured thresholds of dissociative ionisation (of halomethanes, three hydrides and three carbonyls), ωB97M-V is off by a mean of 0.25 eV (2.1%), which passes the limit of 3% that was set beforehand, as do its trends."], "members": [{"member": "e⁻ + B(NMe3) → B⁺ + NMe3 + 2 e⁻", "ωB97M-V": 9.15, "PBE0-D3(BJ)": 9.73, "r²SCAN-D4": 9.87, "B2GP-PLYP-D3(BJ)": 9.37, "CCSD(T)": 9.14}, {"member": "e⁻ + BMe(NMe3) → BMe⁺ + NMe3 + 2 e⁻", "ωB97M-V": 9.29, "PBE0-D3(BJ)": 9.16, "r²SCAN-D4": 9.02, "B2GP-PLYP-D3(BJ)": 9.15, "CCSD(T)": 9.42}, {"member": "e⁻ + BMe2(NMe3) → BMe2⁺ + NMe3 + 2 e⁻", "ωB97M-V": 6.87, "PBE0-D3(BJ)": 7.12, "r²SCAN-D4": 7.14, "B2GP-PLYP-D3(BJ)": 6.99, "CCSD(T)": 7.2}, {"member": "e⁻ + BMe3(NMe3) → BMe3⁺ + NMe3 + 2 e⁻", "ωB97M-V": 10.45, "PBE0-D3(BJ)": 10.22, "r²SCAN-D4": 10.07, "B2GP-PLYP-D3(BJ)": 10.43, "CCSD(T)": 10.73}], "agreement": {"margin": 0.05, "all methods": {"on_each_member's_sign": {"agree": 4, "disagree": 0}, "on_each_pair's_order": {"agree": 5, "disagree": 1}}, "PBE0-D3(BJ) against ωB97M-V": {"on_each_member's_sign": {"agree": 4, "disagree": 0}, "on_each_pair's_order": {"agree": 5, "disagree": 1}, "mean_difference": 0.118, "mean_absolute_difference_as_percent_of_the_mean_size": 3.3, "mean_absolute_difference_in_changes_between_members_as_percent_of_their_mean_size": 25.8}, "r²SCAN-D4 against ωB97M-V": {"on_each_member's_sign": {"agree": 4, "disagree": 0}, "on_each_pair's_order": {"agree": 5, "disagree": 1}, "mean_difference": 0.085, "mean_absolute_difference_as_percent_of_the_mean_size": 4.6, "mean_absolute_difference_in_changes_between_members_as_percent_of_their_mean_size": 35.3}, "B2GP-PLYP-D3(BJ) against ωB97M-V": {"on_each_member's_sign": {"agree": 4, "disagree": 0}, "on_each_pair's_order": {"agree": 5, "disagree": 1}, "mean_difference": 0.045, "mean_absolute_difference_as_percent_of_the_mean_size": 1.4, "mean_absolute_difference_in_changes_between_members_as_percent_of_their_mean_size": 11.2}, "CCSD(T) against ωB97M-V": {"on_each_member's_sign": {"agree": 4, "disagree": 0}, "on_each_pair's_order": {"agree": 6, "disagree": 0}, "mean_difference": 0.183, "mean_absolute_difference_as_percent_of_the_mean_size": 2.1, "mean_absolute_difference_in_changes_between_members_as_percent_of_their_mean_size": 10.8}}}, {"quantity": "the threshold at 0 K of dissociative attachment, with the electron on what remains, in eV", "methods_and_checks": ["A threshold is the least energy that an electron has to bring for the parts at rest, with no barrier or resonance calculated, and a negative one means that the step gives out energy. Single points in PySCF, in a triple-zeta basis with diffuse functions (quadruple zeta for CCSD(T)), on ωB97X-D3(BJ) structures, with a shared spin–orbit shift and, unless the value is vertical, zero-point energy. A member may never have been made. Each ion has the lowest form that any start reached. Other isomers weren't searched for, and may lie lower. Thresholds of attachment aren't checked against measurements."], "members": [{"member": "e⁻ + B(NMe3) → B⁻ + NMe3", "ωB97M-V": 0.58, "PBE0-D3(BJ)": 0.62, "r²SCAN-D4": 0.53, "B2GP-PLYP-D3(BJ)": 0.68, "CCSD(T)": 0.66}, {"member": "e⁻ + BMe2(NMe3) → BMe2⁻ + NMe3", "ωB97M-V": 0.94, "PBE0-D3(BJ)": 1.16, "r²SCAN-D4": 1.18, "B2GP-PLYP-D3(BJ)": 1.04, "CCSD(T)": 0.96}], "agreement": {"margin": 0.05, "all methods": {"on_each_member's_sign": {"agree": 2, "disagree": 0}, "on_each_pair's_order": {"agree": 1, "disagree": 0}}, "PBE0-D3(BJ) against ωB97M-V": {"on_each_member's_sign": {"agree": 2, "disagree": 0}, "on_each_pair's_order": {"agree": 1, "disagree": 0}, "mean_difference": 0.13, "mean_absolute_difference_as_percent_of_the_mean_size": 17.1, "mean_absolute_difference_in_changes_between_members_as_percent_of_their_mean_size": 50.0}, "r²SCAN-D4 against ωB97M-V": {"on_each_member's_sign": {"agree": 2, "disagree": 0}, "on_each_pair's_order": {"agree": 1, "disagree": 0}, "mean_difference": 0.095, "mean_absolute_difference_as_percent_of_the_mean_size": 19.1, "mean_absolute_difference_in_changes_between_members_as_percent_of_their_mean_size": 80.6}, "B2GP-PLYP-D3(BJ) against ωB97M-V": {"on_each_member's_sign": {"agree": 2, "disagree": 0}, "on_each_pair's_order": {"agree": 1, "disagree": 0}, "mean_difference": 0.1, "mean_absolute_difference_as_percent_of_the_mean_size": 13.2, "mean_absolute_difference_in_changes_between_members_as_percent_of_their_mean_size": 0.0}, "CCSD(T) against ωB97M-V": {"on_each_member's_sign": {"agree": 2, "disagree": 0}, "on_each_pair's_order": {"agree": 1, "disagree": 0}, "mean_difference": 0.05, "mean_absolute_difference_as_percent_of_the_mean_size": 6.6, "mean_absolute_difference_in_changes_between_members_as_percent_of_their_mean_size": 16.7}}}]}